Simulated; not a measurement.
{"formula": "Sc2AlSi2", "space_group": "P4/mbm", "property": "surface energy and work function", "of": {"face": "(1 0 0)", "terminations": ["Al, with Si at 0.83 Å beneath it as cut", "Si, with Sc at 0.33 Å beneath it as cut"]}, "method": {"name": "r²SCAN on a slab", "program": "dft", "known_error": "In our r²SCAN tests, work functions were 0.2 eV too low on average and up to 0.7 (37 faces of 16 crystals), and five elements' mean surface energies within 21% of measurement; compounds' are untested."}, "notes": ["The surface stress is rough: in our test on one face of a metal, it went from 0.8 to 1.9 N/m with the mesh and the thickness.", "The slab's two sides differ, so its energy and stress are their means, and any pair of numbers is in the order of the terminations.", "The slab is bare and stoichiometric. A learned potential (PET-OMat) chose its cut and starting positions, from which r²SCAN relaxed it, with its middle held. A reconstruction may have been missed, and no other thickness was tried."], "structure": {"cell": {"a": 6.585, "c": 3.998}, "sites": [["Sc", "4g", 0.1759, 0.6759, 0], ["Al", "2b", 0, 0, 0.5], ["Si", "4h", 0.374, 0.874, 0.5]], "relaxed_in": "r²SCAN", "starting_structure": "a calculated one from the Materials Project", "slab": {"atoms": 20, "thickness_A": 13.2, "surface_cell": {"a": 4.0, "b": 6.58, "gamma": 90.0}}}, "values": {"mean_surface_energy_J_per_m2": 1.4, "work_function_eV": [4.49, 3.98], "mean_tensile_surface_stress_averaged_over_directions_N_per_m": 1.0, "outer_atoms_move_out_from_slab_middle_A": [{"Al": -0.1}, {"Si": -0.03}]}, "ground_state": {"method": "r²SCAN", "program": "dft", "energy_above_hull_meV_per_atom": 0, "magnetic_order": "none"}, "notes_on_the_results": {"notes": ["The cut breaks 15.2 Sc–Al (3.15 Å), 15.2 Sc–Si (2.84 Å), 11.4 Sc–Sc (3.28 to 3.43 Å), 7.6 Al–Si (2.60 Å) and 3.8 Si–Si (2.35 Å) bonds per nm², for the two new faces together.", "Another cut of this face gives 1.4 J/m²."]}, "run_times": {"this_property": ["The learned potential PET-OMat, first guess at the structure, which DFT may not use (10 atoms): 7 s on 4 vCPUs (AMD EPYC).", "The learned potential PET-OMat, screening and relaxations of candidate slabs, 3 runs (at most 112 atoms): from 42 s (1 face) to 3.6 min (12 faces) on 16 vCPUs, summing to 5.3 min.", "r²SCAN relaxation in a fixed cell, 5 runs (cell with vacuum): from 31 s (20 atoms, 60 k-points, 6 steps) to 54 s (30 atoms, 40 k-points, 5 steps) on 16 vCPUs (AMD EPYC), summing to 3.4 min.", "r²SCAN single point, 9 runs: from 11 s (10 atoms, 1,260 k-points) to 55 s (30 atoms, 84 k-points, cell with vacuum) on 16 vCPUs (AMD EPYC), summing to 4.5 min.", "Together these used 3.5 vCPU-hours.", "These runs were for 5 cuts of its faces together."]}}